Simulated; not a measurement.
{"formula": "YCu2AgP2", "space_group": "P-3m1", "property": "relaxed structure and formation energy", "method": {"name": "r²SCAN", "program": "dft", "known_error": "On compounds other than oxides and halides in our tests, it missed measured formation enthalpies by 0.06 eV per atom and volumes by 1.6% on average. Its competing phases and elements may have used any of our builds. Put on one zero, their energies agreed within 0.13 meV per atom in nine of ten, but about one magnetic run in fifty ended in another state."}, "notes": ["A learned potential took the relaxation's first steps, and DFT finished it. No distortion of lower symmetry was looked for, except any that an order of spins or orbitals brings, so the crystal may be unstable against one.", "The hull is built from a list of measured and predicted phases of these elements, in the same method. Most of those were relaxed by a learned potential and then loosely by DFT, which in a few left the potential's cell as it was.", "In our tests the cohesive energies of 22 transition metals missed by 0.4 eV per atom on average, and a compound carries its elements' errors in proportion.", "The states at the Fermi level are averaged over about 0.1 eV.", "Our list of phases has no other structure of this formula, so none was compared."], "structure": {"cell": {"a": 3.962, "c": 7.245}, "sites": [["Y", "1a", 0, 0, 0], ["Cu", "2d", "1/3", "2/3", 0.2866], ["Ag", "1b", 0, 0, 0.5], ["P", "2d", "1/3", "2/3", 0.7603]], "relaxed_in": "r²SCAN", "before_relaxation": {"source": "a calculated one from the Open Quantum Materials Database", "space_group": "P-3m1", "cell": {"a": 4.014, "c": 7.086}, "sites": [["Y", "1a", 0, 0, 0], ["Cu", "2d", "1/3", "2/3", 0.291], ["Ag", "1b", 0, 0, 0.5], ["P", "2d", "1/3", "2/3", 0.7585]]}}, "values": {"formation_energy_eV_per_atom": -0.633, "energy_above_hull_meV_per_atom": 65, "cohesive_energy_eV_per_atom": 4.22, "band_gap_eV": 0.0, "states_at_fermi_level_per_eV_per_atom": 0.08, "unenhanced_sommerfeld_coefficient_mJ_per_K2_per_mol_of_atoms": 0.2, "density_g_per_cm3": 6.5, "volume_Å3_per_atom": 16.42, "magnetic_order": "none", "dimensions_of_bonding": 3, "is_polar": false, "nearest_neighbours_Å": {"Cu–P": 2.31, "Cu–Ag": 2.76, "Y–P": 2.87}, "neighbours": {"Y": "6 P at 2.87 Å and 6 Cu at 3.09 Å [YP₆ octahedron]", "Cu": "3 P at 2.31 Å, 3 Ag at 2.76 Å and 3 Y at 3.09 Å", "Ag": "6 Cu at 2.76 Å and 6 P at 2.97 Å [AgP₆ octahedron, angles 84 to 96°]", "P": "3 Cu at 2.31 Å, 3 Y at 2.87 Å and 3 Ag at 2.97 Å"}, "shortest_distances_of_other_pairs_Å": {"Y–Ag": 3.62, "Cu–Cu": 3.85, "Y–Y": 3.96, "Ag–Ag": 3.96}, "lowest_mixture_of_other_formulas": [{"formula": "YCu2P2", "space_group": "P-3m1", "share_of_atoms": 0.833, "formation_energy_eV_per_atom": -0.837, "structure_is_from": "Alexandria"}, {"formula": "Ag", "share_of_atoms": 0.167}], "energy_above_that_mixture_meV_per_atom": 65}, "notes_on_the_results": {"notes": ["Through its 6 P, Y shares faces with 2 Ag, edges with 6 Y and 6 Cu, and corners with 6 Cu and 12 Ag. Through its 3 P, Cu shares edges with 3 Y and 3 Ag, and corners with 3 Y, 6 Cu (Cu–P–Cu 118°) and 3 Ag. Through its 6 P, Ag shares faces with 2 Y, edges with 6 Cu and 6 Ag, and corners with 12 Y and 6 Cu.", "The formation energy is relative to hcp Y (ferromagnetic in r²SCAN, unlike the real metal; the moments lower that metal by about 40 meV per Y atom), fcc Cu, fcc Ag and black P (measured enthalpies usually start from red P or else from white P, which lies higher).", "No lower state came from starting with parallel spins.", "Its electrons could fill whole bands, but these overlap the next by at least 0.93 eV."]}, "run_times": {"relaxation_and_ground_state": ["The learned potential PET-MAD, first guess at the structure, which DFT may not use (6 atoms): 14 s on 4 vCPUs (AMD EPYC).", "r²SCAN single point, 5 runs (6 atoms): from 7 s (375 k-points, light settings) to 12 s (1,029 k-points) on 4 vCPUs (AMD EPYC), summing to 45 s.", "r²SCAN relaxation (6 atoms, 450 k-points, 6 steps): 16 s on 4 vCPUs (AMD EPYC).", "r²SCAN single point with band energies (6 atoms, 576 k-points, bands at 292 k-points): 15 s on 4 vCPUs (AMD EPYC).", "Together these used 6.0 vCPU-minutes."]}}